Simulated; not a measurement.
{"formula": "Sc2CuGe", "space_group": "P2_1/m", "property": "Bader charges", "method": {"name": "r²SCAN, with Bader's analysis of the density", "program": "our DFT code", "known_error": "In our tests on over 100 crystals, our DFT code's and VASP's mean charges of an element differed by 0.01 e in the median, and by about 0.3 e at most, in perchlorates, where our DFT code's match a calculation with all the electrons."}, "notes": ["A Bader charge is not an oxidation state: in a salt it's usually smaller, and in an alloy it also counts how the atoms share the space.", "Our own script averages the atoms' charges, and gives any maximum of the density on a bond between two like atoms of a non-metal or metalloid to those atoms.", "Electrons between the atoms, as in an electride, count as an atom's unless the density has a maximum there."], "caution": "The crystal's structure or ground state is in some doubt; see the notes after the results.", "structure": {"cell": {"a": 5.485, "b": 4.001, "c": 7.112, "beta": 109.21}, "sites": [["Sc", "2e", 0.202, 0.25, 0.4149], ["Sc", "2e", 0.2078, 0.25, 0.9355], ["Cu", "2e", 0.6433, 0.25, 0.7836], ["Ge", "2e", 0.6544, 0.25, 0.2908]], "relaxed_in": "r²SCAN", "starting_structure": "a calculated one from the Alexandria database"}, "values": {"mean_charges_e": {"Sc": 1.5, "Cu": -1.25, "Ge": -1.75}, "mean_basin_volumes_Å3": {"Sc": 12.2, "Cu": 21.8, "Ge": 27.4}}, "ground_state": {"method": "r²SCAN", "program": "our DFT code", "energy_above_hull_meV_per_atom": 67, "magnetic_order": "ferromagnetic"}, "notes_on_the_results": {"notes": ["The remaining notes are on the crystal's structure and ground state.", "DFT often gives a metal weak moments that the real one lacks, so this one's may not be real."]}, "run_times": {"this_property": ["Our DFT code, r²SCAN single point with Bader charges (8 atoms, 576 k-points, spin-polarised): 48 s on 16 vCPUs (AMD EPYC)."]}}